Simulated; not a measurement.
{"material": "amorphous Hf₆₄Zr₃₆ oxide", "family": "amorphous high-κ oxides", "design": {"base": "Zr", "second": "Hf", "second_percent": 64, "third": null, "third_percent": 0, "fourth": null, "fourth_percent": 0, "nitrogen": 0}, "nominal_atomic_percent": {"Hf": 21.33, "O": 66.67, "Zr": 12.0}, "method": "One cell of this glass, which learned potentials quenched from the melt and DFT then relaxed. One cell's values scatter about the glass's. Springs kept the hot anions from pairing. So fast a quench leaves more disorder than a real glass has, and the composition may really crystallise or unmix. VASP then calculated the cells in r²SCAN+rVV10 at one k-point, without spin. A learned potential proposes how the ions follow a strain or a field, and directions in which it slides are pinned. That can leave one cell's modulus a fifth too high. The moduli are Voigt's averages, an upper bound. Neighbours are counted within 1.32 times the cation's usual distance to its three nearest anions, and their means are over the cations. The mean bond length averages each kind of bond's median. The formation energy is from the elements' crystals and molecules, with no correction. The electrons' responses are plain r²SCAN's. The spectrum is of independent electrons on a finer mesh, with the empty bands raised by HSE06's shift. Tauc's line is fitted where α is 30,000 to 200,000 per cm, and no gap is given where it ends well below the cells' lowest transitions. The index is at 633 nm, from ε∞ in a finite field, with that spectrum's dispersion.", "check_against_measurements": {"summary": "Against measurements on dense films and bulk glasses of oxides and oxynitrides, this method's mean error, and its root-mean-square error in a change, were: density 1% low and 5% (45 cases); Young's modulus 18% low and 21% (29 cases); index 1% high and 3% (34 cases); dielectric constant κ 3% low and 37% (76 cases); Tauc gap 13% low and 23% (31 cases, and 1 with no value). Over amorphous materials of all sorts, they were 1% high and 2% for 50 bond lengths, and 1% high and 13% for 53 coordination numbers. No formation energy or thermal conductivity was compared.", "properties": {"density": {"bar": "met", "least_change_taken_as_resolved": "12%"}, "Young's modulus": {"bar": "missed, with an error in a change of 21% (23% among films), against a bar of 11% and 64% for predicting no change", "least_change_taken_as_resolved": "26%"}, "refractive index": {"bar": "missed, with an error in a change of 4.1% among films, against a bar of 3.5% and 19% for predicting no change", "least_change_taken_as_resolved": "7%"}, "dielectric constant κ": {"bar": "missed, with an error in a change of 37% (45% among films), against a bar of 15% and 90% for predicting no change", "least_change_taken_as_resolved": "57%"}, "Tauc gap": {"bar": "missed, with an error in a change of 23%, against a bar of 9% and 39% for predicting no change", "least_change_taken_as_resolved": "26%"}, "mean bond length": {"bar": "missed, with an error in a change of 2.7% among films, against a bar of 2% and 22% for predicting no change", "least_change_taken_as_resolved": "4%"}, "mean coordination number": {"bar": "missed, with an error in a change of 13% (15% among films), against a bar of 10% and 69% for predicting no change", "least_change_taken_as_resolved": "17%"}}}, "known_limit": "In the comparison with measurements, five of nine films with much La or Zr had a calculated κ of 1.6 to 1.8 times the measured one, though two of LaLuO₃ had a third too little. So a rise in κ that comes from adding either may not be real.", "atoms_in_the_cell": {"Hf": 21, "O": 66, "Zr": 12}, "density_g_per_cm3": 8.122, "youngs_modulus_gpa": 153.174, "mean_coordination": 6.636, "mean_bond_length_angstrom": 2.133, "formation_energy_ev_per_atom": -3.702, "bulk_modulus_gpa": 136.649, "shear_modulus_gpa": 58.322, "failures": [], "structure_from_the_learned_potential": {"cubic_cell_side_angstrom": 10.722, "positions_angstrom": {"Hf": [[0.759, 10.177, 1.013], [3.664, 3.798, 2.82], [0.378, 2.167, 2.191], [8.93, 0.475, 3.743], [1.134, 5.944, 4.074], [4.772, 6.909, 8.112], [3.875, 8.899, 4.942], [9.034, 7.641, 2.339], [5.953, 6.465, 2.49], [9.885, 4.327, 10.282], [4.983, 4.73, 10.501], [3.948, 1.593, 0.026], [3.829, 8.399, 0.621], [1.961, 5.011, 7.674], [0.442, 7.881, 9.882], [9.103, 9.601, 7.1], [0.92, 1.692, 8.266], [4.559, 4.658, 5.676], [9.025, 3.583, 4.581], [7.152, 2.751, 1.865], [5.89, 9.907, 7.978]], "O": [[0.946, 6.694, 8.367], [8.342, 3.499, 0.439], [1.2, 4.363, 9.425], [3.337, 3.613, 7.016], [10.167, 0.941, 0.62], [4.506, 8.427, 9.445], [10.125, 4.99, 3.681], [7.092, 3.483, 3.836], [4.85, 5.184, 3.721], [10.165, 2.594, 9.301], [8.131, 1.659, 5.274], [8.239, 9.449, 2.743], [4.322, 2.669, 4.64], [0.13, 0.008, 3.001], [5.532, 8.366, 1.807], [10.65, 7.656, 3.559], [8.731, 4.673, 6.304], [2.275, 7.714, 4.638], [2.441, 1.185, 6.811], [10.595, 6.135, 0.253], [4.684, 2.078, 2.029], [8.882, 5.531, 8.803], [9.09, 2.313, 2.704], [2.191, 5.334, 2.439], [5.985, 4.439, 1.521], [5.86, 3.278, 6.611], [6.252, 5.694, 9.206], [5.334, 0.657, 6.59], [5.025, 2.974, 9.537], [9.379, 8.118, 8.748], [4.814, 0.463, 9.124], [2.503, 9.376, 2.014], [7.697, 6.669, 1.077], [0.056, 2.372, 4.472], [0.818, 3.239, 6.978], [0.711, 5.676, 6.076], [9.734, 10.27, 5.297], [3.349, 3.756, 0.708], [4.686, 8.592, 6.731], [0.469, 3.757, 1.1], [2.239, 2.253, 3.232], [6.698, 7.94, 8.125], [4.872, 10.486, 3.966], [0.238, 8.568, 6.584], [6.048, 5.931, 6.52], [2.113, 1.104, 1.093], [8.721, 7.597, 6.137], [7.707, 2.692, 8.584], [7.344, 9.126, 10.659], [4.522, 10.504, 0.953], [2.623, 1.847, 9.277], [10.13, 8.626, 0.86], [5.222, 7.654, 4.212], [10.179, 0.317, 8.134], [6.967, 0.903, 3.06], [2.129, 7.339, 0.218], [3.506, 6.116, 6.728], [7.159, 9.585, 6.099], [7.12, 1.137, 0.467], [2.383, 10.379, 4.582], [2.538, 4.43, 4.709], [1.334, 9.653, 9.924], [7.6, 6.921, 3.702], [3.526, 5.594, 9.252], [7.721, 10.59, 8.427], [4.418, 6.382, 0.965]], "Zr": [[1.928, 5.32, 0.391], [6.576, 10.118, 1.503], [6.103, 1.589, 4.888], [3.334, 0.418, 2.798], [0.707, 9.185, 4.74], [4.273, 1.944, 7.752], [7.733, 7.388, 9.802], [9.97, 6.5, 7.151], [8.63, 1.278, 9.677], [6.813, 7.667, 5.562], [1.941, 2.528, 5.363], [7.317, 4.339, 7.71]]}}, "structure_relaxed_by_dft": {"cubic_cell_side_angstrom": 10.644, "positions_angstrom": {"Hf": [[0.658, 9.99, 1.125], [3.731, 3.764, 2.791], [0.359, 2.112, 2.234], [8.711, 0.272, 3.812], [1.161, 5.934, 4.04], [4.779, 6.844, 7.978], [3.823, 8.822, 4.988], [9.175, 6.962, 2.205], [5.853, 6.47, 2.433], [9.61, 4.199, 10.112], [4.936, 4.713, 10.394], [3.812, 1.575, 0.089], [3.644, 8.334, 0.601], [1.956, 4.974, 7.608], [0.443, 7.742, 9.856], [9.079, 9.6, 6.953], [0.957, 1.587, 8.169], [4.6, 4.616, 5.623], [8.937, 3.621, 4.455], [7.014, 2.69, 1.914], [5.803, 9.782, 8.285]], "O": [[1.013, 6.747, 8.219], [8.23, 3.72, 0.747], [0.979, 4.504, 9.307], [3.344, 3.583, 6.952], [9.997, 0.775, 0.629], [4.442, 8.314, 9.354], [9.862, 5.268, 3.375], [7.056, 3.571, 3.765], [4.808, 5.214, 3.72], [10.251, 2.422, 9.391], [8.102, 1.775, 5.271], [8.155, 9.334, 2.584], [4.391, 2.632, 4.631], [0.075, 0.002, 3.044], [5.386, 8.344, 1.758], [0.013, 7.673, 3.411], [8.712, 4.669, 6.2], [2.25, 7.618, 4.614], [2.503, 1.142, 6.783], [10.216, 6.048, 0.401], [4.67, 2.027, 2.004], [8.82, 5.595, 8.685], [8.995, 2.123, 2.766], [2.145, 5.185, 2.457], [5.74, 4.355, 1.582], [5.877, 3.207, 6.665], [6.224, 5.676, 9.107], [5.389, 0.567, 6.749], [5.035, 2.908, 9.524], [9.357, 8.123, 8.671], [4.609, 0.43, 9.195], [2.422, 9.235, 2.134], [7.478, 6.686, 0.979], [0.19, 2.774, 4.302], [0.831, 3.162, 6.939], [0.693, 5.576, 5.974], [9.949, 10.519, 5.393], [3.295, 3.677, 0.683], [4.782, 8.601, 6.706], [0.364, 3.649, 1.049], [2.299, 2.2, 3.217], [6.722, 7.909, 7.941], [4.82, 10.391, 4.078], [0.208, 8.465, 6.441], [6.062, 5.905, 6.412], [1.997, 1.042, 1.129], [8.628, 7.607, 6.1], [7.959, 2.963, 8.823], [6.957, 9.173, 10.241], [4.387, 10.413, 1.003], [2.568, 1.997, 9.213], [9.975, 8.473, 0.831], [5.152, 7.637, 4.145], [10.168, 0.162, 8.226], [6.812, 0.874, 3.09], [2.011, 7.079, 0.327], [3.5, 6.1, 6.618], [7.422, 9.746, 5.403], [7.144, 1.115, 0.463], [2.374, 10.316, 4.611], [2.605, 4.413, 4.696], [1.555, 9.387, 10.063], [7.553, 6.836, 3.605], [3.503, 5.482, 9.112], [7.658, 10.614, 8.171], [4.349, 6.347, 0.914]], "Zr": [[1.804, 5.075, 0.43], [6.581, 9.981, 1.48], [6.104, 1.435, 5.029], [3.352, 0.378, 2.815], [0.713, 9.168, 4.618], [4.266, 1.94, 7.765], [7.696, 7.363, 9.668], [9.944, 6.531, 7.061], [8.665, 1.131, 9.627], [6.813, 7.749, 5.358], [2.02, 2.538, 5.319], [7.323, 4.358, 7.618]]}}, "run_times": ["melt and quench on the learned potential PET-MAD-S 1.6, 6 runs (99 to 102 atoms): 6,183 to 7,429 s each on 4 vCPUs (AMD EPYC).", "r²SCAN+rVV10 relaxation in VASP, 6 runs (99 to 102 atoms): 287 to 1,202 s each on 16 vCPUs (AMD EPYC, Intel Xeon).", "r²SCAN response to a field in VASP, 4 runs (99 to 102 atoms): 1,475 to 4,545 s each on 16 vCPUs (AMD EPYC).", "r²SCAN+rVV10 force constants in VASP, 4 runs (99 to 102 atoms): 515 to 821 s each on 16 vCPUs (AMD EPYC, Intel Xeon).", "r²SCAN+rVV10 elastic constants in VASP, 6 runs (99 to 102 atoms): 889 to 1,185 s each on 16 vCPUs (AMD EPYC, Intel Xeon).", "HSE06 levels in VASP, 4 runs (99 to 102 atoms): 216 to 321 s each on 16 vCPUs (AMD EPYC).", "r²SCAN optical spectrum in VASP, 4 runs (99 to 102 atoms): 567 to 594 s each on 16 vCPUs (AMD EPYC, Intel Xeon)."]}